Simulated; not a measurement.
{"formula": "Eu3As2S8", "space_group": "R-3c", "property": "phonon spectrum", "method": {"name": "harmonic phonons by finite displacements in r²SCAN+rVV10", "program": "The DFT code for the forces and phonopy 4.13 for the interpolation, with our own scripts for the force constants and sums", "known_error": "In our tests of r²SCAN on magnetic insulators, mostly with a U, the highest optical frequency at Γ, without any longitudinal shift, was typically 1% from the measured one and at worst 35% (17 crystals), and the entropy, which lacks the spins' part, up to 22% too low (4)."}, "notes": ["The force constants are from frozen waves at 4 distinct wavevectors, on a superlattice that is at least 18 Å across. The softest waves were calculated again with more k-points.", "The band gap in r²SCAN+rVV10 is too small for Born charges, so the LO–TO splitting is left out near Γ, and the top of each band of modes may be too low. So may the highest frequency, and any gap between the bands may be too wide or not be real.", "The sums over the modes are given whether or not the crystal survives to each temperature, and leave out anharmonicity, thermal expansion and the spins' part.", "An instability between the calculated wavevectors could be missed, as could a weak one to a uniform strain.", "The Debye temperature is that of a Debye spectrum with the same mean frequency, and can lie far from the usual one, which rests on the sound waves.", "The dispersion's lines are in the reciprocal axes of the conventional cell, and run from Γ up to the wave that doubles the primitive cell. A point with * is interpolated, which is least sure for the lowest branches, and can make a real mode imaginary. Without the LO–TO splitting, its longitudinal modes may be too low at ζ = 0, and any interpolated point is less sure.", "Wavevectors q are in the reciprocal axes of the conventional cell.", "The remaining notes are on the crystal's structure and ground state.", "r²SCAN can make the volume of a compound of divalent Eu 5% too small.", "r²SCAN puts europium's filled 4f states too high, so the real gap may be much wider than r²SCAN's.", "r²SCAN+rVV10 can choose the wrong magnetic order, or give one to a crystal that really has none."], "caution": "Some of these results are doubtful; see the notes after them.", "structure": {"cell": {"a": 9.078, "c": 27.301}, "sites": [["Eu", "18e", 0.3216, 0, 0.25], ["As", "12c", 0, 0, 0.1599], ["S", "12c", 0, 0, 0.0788], ["S", "36f", 0.0369, 0.2435, 0.6858]], "relaxed_in": "r²SCAN+rVV10", "starting_structure": "a measured one from the Crystallography Open Database"}, "values": {"has_imaginary_modes": false, "highest_frequency_cm-1": 415, "optical_frequencies_at_gamma_cm-1": [34, 34, 50, 50, 50, 58, 64, 64, 68, 68, 70, 70, 70, 70, 87, 89, 89, 96, 96, 102, 104, 105, 107, 107, 108, 108, 112, 122, 122, 133, 133, 147, 147, 147, 148, 153, 153, 171, 173, 186, 186, 186, 186, 191, 191, 196, 196, 223, 224, 224, 230, 230, 238, 244, 256, 260, 260, 265, 265, 274, 277, 300, 334, 378, 381, 392, 392, 396, 396, 397, 397, 407, 407, 408, 408], "frequencies_at_zone_boundary_cm-1": {"q = (0, 0, 3/2)": [20, 20, 20, 20, 56, 56, 56, 56, 58, 58, 66, 66, 66, 66, 67, 67, 71, 71, 86, 86, 97, 97, 97, 97, 106, 106, 106, 106, 114, 114, 130, 130, 130, 130, 148, 148, 148, 148, 149, 149, 170, 170, 187, 187, 187, 187, 193, 193, 193, 193, 226, 226, 226, 226, 230, 230, 251, 251, 263, 263, 263, 263, 278, 278, 302, 302, 381, 381, 396, 396, 396, 396, 396, 396, 407, 407, 407, 407], "q = (0, 1/2, 1)": [23, 28, 36, 39, 43, 46, 48, 50, 54, 59, 64, 66, 66, 70, 72, 73, 76, 78, 88, 90, 95, 95, 97, 98, 100, 100, 106, 110, 115, 115, 125, 130, 132, 132, 145, 146, 146, 147, 156, 159, 163, 167, 185, 186, 187, 187, 190, 191, 191, 193, 222, 224, 225, 227, 234, 238, 253, 257, 257, 258, 260, 265, 280, 296, 296, 300, 380, 383, 385, 387, 395, 396, 398, 401, 406, 408, 411, 415], "q = (1/2, 0, 1/2)": [24, 24, 37, 37, 46, 46, 53, 53, 58, 58, 61, 61, 67, 67, 74, 74, 79, 79, 86, 86, 95, 95, 96, 96, 105, 105, 108, 108, 113, 113, 125, 125, 133, 133, 144, 144, 148, 148, 159, 159, 164, 164, 183, 183, 188, 188, 192, 192, 193, 193, 223, 223, 226, 226, 238, 238, 253, 253, 258, 258, 263, 263, 291, 291, 296, 296, 382, 382, 387, 387, 395, 395, 399, 399, 408, 408, 413, 413]}, "dispersion_cm-1": {"(ζ, 0, 0)": {"ζ = 0": [0, 0, 0, 34, 34, 50, 50, 50, 58, 64, 64, 68, 68, 70, 70, 70, 70, 87, 89, 89, 96, 96, 102, 104, 105, 107, 107, 108, 108, 112, 122, 122, 133, 133, 147, 147, 147, 148, 153, 153, 171, 173, 186, 186, 186, 186, 191, 191, 196, 196, 223, 224, 224, 230, 230, 238, 244, 256, 260, 260, 265, 265, 274, 277, 300, 334, 378, 381, 392, 392, 396, 396, 397, 397, 407, 407, 408, 408], "ζ = 3/4*": [20, 28, 29, 32, 44, 48, 50, 57, 59, 59, 61, 64, 65, 67, 69, 72, 77, 81, 86, 90, 92, 93, 99, 99, 103, 106, 107, 108, 113, 115, 126, 127, 132, 133, 145, 146, 146, 147, 153, 156, 168, 168, 184, 186, 188, 189, 190, 191, 193, 194, 224, 224, 226, 227, 233, 236, 250, 255, 259, 259, 263, 263, 280, 288, 294, 309, 379, 384, 389, 390, 395, 397, 398, 399, 406, 409, 409, 411], "ζ = 3/2": [23, 28, 36, 39, 43, 46, 48, 50, 54, 59, 64, 66, 66, 70, 72, 73, 76, 78, 88, 90, 95, 95, 97, 98, 100, 100, 106, 110, 115, 115, 125, 130, 132, 132, 145, 146, 146, 147, 156, 159, 163, 167, 185, 186, 187, 187, 190, 191, 191, 193, 222, 224, 225, 227, 234, 238, 253, 257, 257, 258, 260, 265, 280, 296, 296, 300, 380, 383, 385, 387, 395, 396, 398, 401, 406, 408, 411, 415]}, "(ζ, ζ, 0)": {"ζ = 0": [0, 0, 0, 34, 34, 50, 50, 50, 58, 64, 64, 68, 68, 70, 70, 70, 70, 87, 89, 89, 96, 96, 102, 104, 105, 107, 107, 108, 108, 112, 122, 122, 133, 133, 147, 147, 147, 148, 153, 153, 171, 173, 186, 186, 186, 186, 191, 191, 196, 196, 223, 224, 224, 230, 230, 238, 244, 256, 260, 260, 265, 265, 274, 277, 300, 334, 378, 381, 392, 392, 396, 396, 397, 397, 407, 407, 408, 408], "ζ = 1/3*": [25, 36, 38, 40, 42, 45, 49, 50, 52, 58, 62, 63, 65, 68, 70, 76, 78, 83, 88, 89, 92, 93, 95, 97, 102, 105, 105, 110, 113, 115, 125, 128, 131, 132, 144, 145, 147, 148, 159, 161, 162, 163, 184, 184, 187, 188, 191, 192, 192, 192, 222, 223, 225, 226, 237, 238, 254, 255, 256, 257, 263, 263, 291, 291, 295, 296, 381, 382, 385, 387, 395, 396, 399, 400, 406, 406, 414, 414], "ζ = 1/2": [23, 28, 36, 39, 43, 46, 48, 50, 54, 59, 64, 66, 66, 70, 72, 73, 76, 78, 88, 90, 95, 95, 97, 98, 100, 100, 106, 110, 115, 115, 125, 130, 132, 132, 145, 146, 146, 147, 156, 159, 163, 167, 185, 186, 187, 187, 190, 191, 191, 193, 222, 224, 225, 227, 234, 238, 253, 257, 257, 258, 260, 265, 280, 296, 296, 300, 380, 383, 385, 387, 395, 396, 398, 401, 406, 408, 411, 415]}, "(0, 0, ζ)": {"ζ = 0": [0, 0, 0, 34, 34, 50, 50, 50, 58, 64, 64, 68, 68, 70, 70, 70, 70, 87, 89, 89, 96, 96, 102, 104, 105, 107, 107, 108, 108, 112, 122, 122, 133, 133, 147, 147, 147, 148, 153, 153, 171, 173, 186, 186, 186, 186, 191, 191, 196, 196, 223, 224, 224, 230, 230, 238, 244, 256, 260, 260, 265, 265, 274, 277, 300, 334, 378, 381, 392, 392, 396, 396, 397, 397, 407, 407, 408, 408], "ζ = 3/4*": [11, 11, 28, 28, 37, 51, 51, 54, 59, 64, 64, 66, 66, 67, 70, 71, 71, 85, 88, 88, 92, 96, 100, 100, 105, 105, 109, 109, 109, 115, 124, 124, 133, 133, 146, 146, 147, 149, 151, 151, 171, 171, 186, 186, 188, 188, 191, 191, 195, 195, 225, 225, 225, 229, 229, 235, 247, 255, 261, 261, 264, 264, 271, 288, 292, 322, 378, 387, 389, 395, 396, 396, 397, 397, 407, 407, 407, 407], "ζ = 3/2": [20, 20, 20, 20, 56, 56, 56, 56, 58, 58, 66, 66, 66, 66, 67, 67, 71, 71, 86, 86, 97, 97, 97, 97, 106, 106, 106, 106, 114, 114, 130, 130, 130, 130, 148, 148, 148, 148, 149, 149, 170, 170, 187, 187, 187, 187, 193, 193, 193, 193, 226, 226, 226, 226, 230, 230, 251, 251, 263, 263, 263, 263, 278, 278, 302, 302, 381, 381, 396, 396, 396, 396, 396, 396, 407, 407, 407, 407]}}, "density_of_states": {"bin_width_cm-1": 25, "percent_of_modes": [2, 7, 12, 10, 9, 10, 5, 10, 3, 5, 7, 4, 1, 0, 0, 10, 6]}, "mean_frequency_cm-1": 183, "mean_frequency_by_element_cm-1": {"Eu": 79, "As": 218, "S": 214}, "debye_temperature_of_the_mean_frequency_K": 352, "widest_gap_cm-1": 44, "branch_groups": [{"branches": 30, "range_cm-1": [0, 116], "kinetic_energy_percent": {"Eu": 54, "S": 30, "As": 17}}, {"branches": 4, "range_cm-1": [122, 134], "kinetic_energy_percent": {"S": 72, "Eu": 15, "As": 13}}, {"branches": 8, "range_cm-1": [144, 173], "kinetic_energy_percent": {"S": 81, "As": 10}}, {"branches": 8, "range_cm-1": [183, 196], "kinetic_energy_percent": {"S": 88}}, {"branches": 16, "range_cm-1": [222, 334], "kinetic_energy_percent": {"S": 95}}, {"branches": 12, "range_cm-1": [378, 415], "kinetic_energy_percent": {"S": 63, "As": 37}}], "zero_point_energy_meV_per_atom": 34.1, "vibrational_free_energy_meV_per_atom": {"50 K": 33, "100 K": 28, "200 K": 7, "298 K": -24, "600 K": -162, "1000 K": -404}, "vibrational_entropy_J_per_K_mol_atoms": {"50 K": 5.4, "100 K": 13.5, "200 K": 26.1, "298 K": 34.9, "600 K": 51.5, "1000 K": 64.1}, "isochoric_heat_capacity_J_per_K_mol_atoms": {"50 K": 8.2, "100 K": 15.1, "200 K": 21.0, "298 K": 22.9, "600 K": 24.4, "1000 K": 24.7}, "isochoric_specific_heat_at_298_K_J_per_g_K": 0.345, "mean_on_site_force_constant_N_per_m": {"Eu": 72, "As": 301, "S": 107}, "rms_displacement_along_one_axis_at_298_K_Å": {"Eu": 0.135, "As": 0.125, "S": 0.142}, "rms_displacement_along_one_axis_at_0_K_Å": {"Eu": 0.043, "As": 0.044, "S": 0.059}, "rms_displacement_by_axis_at_298_K_Å": {"Eu": {"c": 0.126, "perpendicular to c": 0.139}, "As": {"c": 0.118, "perpendicular to c": 0.128}, "S": {"c": 0.142, "perpendicular to c": 0.142}}}, "ground_state": {"method": "r²SCAN+rVV10", "program": "dft", "energy_above_hull_meV_per_atom": 39, "magnetic_order": "antiferromagnetic", "kind_of_order_is_decided_in_this_method": false}, "notes_on_the_results": {"notes": ["With so small a gap the electrons are smeared by 0.15 eV, as a metal's are, which can put some of them across it.", "The zone's boundary is listed only where a wave doubles the cell. The softest mode there has 52% of its kinetic energy on Eu, 30% on S and 18% on As, and moves the atoms mostly perpendicular to c.", "The forces are those of its calculated antiferromagnetic order at 0 K.", "The remaining notes are on the crystal's structure and ground state.", "Its volume ends 5% smaller than in the measured structure from which it began, which is beyond the usual error.", "The magnetic order is undecided, since the lowest states are too close to rank with confidence.", "The gap depends on the order: in r²SCAN+rVV10 and on the same k-points, another state, with a net moment of 7.0 μB per formula unit, has a gap that is 0.07 eV narrower."]}, "run_times": {"this_property": ["r²SCAN+rVV10 single point, 70 runs (spin-polarised): from 40 s (26 atoms, 4×4×4 k-mesh) to 10 min (52 atoms, 100 k-points) on 16 vCPUs (AMD EPYC), summing to 4.0 h.", "phonopy, phonon spectrum and thermal properties from given force constants (26 atoms): 2 s on 4 vCPUs (AMD EPYC).", "phonopy, phonon density of states from given force constants (26 atoms): 1 s on 4 vCPUs (AMD EPYC).", "phonopy, phonon dispersion from given force constants (26 atoms): 2 s on 4 vCPUs (AMD EPYC).", "Together these used 64 vCPU-hours."]}}